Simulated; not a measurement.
{"formula": "KPuCl5", "space_group": "C2/c", "property": "electric field gradients and quadrupole couplings", "method": {"name": "r²SCAN+U (U = 1 eV on Pu)", "program": "dft", "known_error": "In our tests on 74 crystals, none a known magnet or with a U, 83 quadrupole couplings lay typically 10% from the measured ones, but small ones can be far off, and in four salts with nearly degenerate d orbitals Fe's Mössbauer splittings were mostly 1.6 to 3 times too large."}, "notes": ["The gradients are for atoms at rest. Vzz is the tensor's principal value of largest size. A coupling is the size of eQVzz/h, for the isotope's tabulated quadrupole moment Q (Stone, IAEA, INDC(NDS)-0833, 2021). A site's number counts its element's sites in the structure's order.", "Spin–orbit coupling is left out, which can move the gradients at and beside Pu. In our tests it moved some heavy elements' by next to nothing, and Bi's in Bi₂Se₃ by over half.", "The gradients are those of the magnetic state, whose order, uneven filling of the orbitals or slight distortion can give a site a gradient or an asymmetry that the structure's symmetry forbids. Where it makes a site's atoms differ, the largest is given. An NQR line leaves out the hyperfine field of that order, which would split it.", "The remaining notes are on the crystal's structure and ground state.", "r²SCAN+U can choose the wrong magnetic order, or give one to a crystal that really has none."], "caution": "Some of these results are doubtful; see the notes after them.", "structure": {"cell": {"a": 11.974, "b": 8.339, "c": 10.599, "beta": 114.38}, "sites": [["K", "4e", 0, 0.4671, 0.25], ["Pu", "4a", 0, 0, 0], ["Cl", "4e", 0, 0.0747, 0.25], ["Cl", "8f", 0.0742, 0.2907, 1.0021], ["Cl", "8f", 0.217, 0.1094, 0.6186]], "relaxed_in": "r²SCAN+U (U = 1 eV on Pu)", "starting_structure": "a calculated one from the Alexandria database"}, "values": {"sites": {"K": {"Vzz_1e21_V_per_m2": -0.42, "asymmetry": 0.41, "isotope": "39K", "quadrupole_coupling_size_MHz": 0.616, "highest_NQR_line_MHz": 0.317}, "Pu": {"Vzz_1e21_V_per_m2": null}, "Cl1": {"Vzz_1e21_V_per_m2": 8.49, "asymmetry": 0.42, "Vzz_axis": "along c", "isotope": "35Cl", "quadrupole_coupling_size_MHz": 16.8, "highest_NQR_line_MHz": 8.63}, "Cl2": {"Vzz_1e21_V_per_m2": 6.52, "asymmetry": 0.44, "Vzz_axis": "towards a neighbouring Pu", "isotope": "35Cl", "quadrupole_coupling_size_MHz": 12.9, "highest_NQR_line_MHz": 6.65}, "Cl3": {"Vzz_1e21_V_per_m2": 7.43, "asymmetry": 0.06, "Vzz_axis": "towards a neighbouring Pu", "isotope": "35Cl", "quadrupole_coupling_size_MHz": 14.7, "highest_NQR_line_MHz": 7.34}}}, "ground_state": {"method": "r²SCAN+U", "program": "dft", "energy_above_hull_meV_per_atom": 39, "magnetic_order": "ferromagnetic", "kind_of_order_is_decided_in_this_method": false}, "notes_on_the_results": {"notes": ["In 10²¹ V/m², Vzz comes out as +37.6 (asymmetry 0.98) at Pu. That isn't given as a value, since the f shell may be partly filled, and this calculation can't be relied on for which of its orbitals are filled.", "By Löwdin's projections, Cl1's p orbital along the axis of Vzz holds 1.70 electrons, and the two across it 1.84 each on average; Cl2's p orbital along the axis of Vzz holds 1.72 electrons, and the two across it 1.85 each on average; Cl3's p orbital along the axis of Vzz holds 1.71 electrons, and the two across it 1.84 each on average. These counts move charge from anions to cations, so they compare only between sites with like neighbours, and to about 0.03 electron. In our tests an imbalance of under 0.2 electron followed the gradient poorly.", "Where the asymmetry is near 1, Vzz's sign and axis say little.", "The remaining notes are on the crystal's structure and ground state.", "The ground state's moments on plutonium are the spins alone, without the orbital moments that spin–orbit coupling brings. The real moments on plutonium, and their order, may be quite different, or they may vanish.", "The magnetic order is undecided, since the lowest states are too close to rank with confidence.", "The electrons with a U may settle in several states, and this is the lowest that a search found in this cell."]}, "run_times": {"this_property": ["r²SCAN+U single point with electric field gradients (14 atoms, 120 k-points, spin-polarised): 84 s on 16 vCPUs (Intel Xeon).", "r²SCAN+U single point (14 atoms, 120 k-points, spin-polarised): 94 s on 16 vCPUs (Intel Xeon).", "Together these used 47 vCPU-minutes."]}}